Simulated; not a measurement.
{"formula": "CsLiCd2Br6", "space_group": "C2/c", "property": "Bader charges", "method": {"name": "r²SCAN+rVV10, with Bader's analysis of the density", "program": "our DFT code", "known_error": "In our tests on over 100 crystals, our DFT code's and VASP's mean charges of an element differed by 0.01 e in the median, and by about 0.3 e at most, in perchlorates, where our DFT code's match a calculation with all the electrons."}, "notes": ["Sites are numbered by element in the order of the structure's list, and are given only where an element's atoms differ by 0.05 e or more.", "A Bader charge is not an oxidation state: in a salt it's usually smaller, and in an alloy it also counts how the atoms share the space.", "Our own script averages the atoms' charges, and gives any maximum of the density on a bond between two like atoms of a non-metal or metalloid to those atoms.", "The remaining notes are on the crystal's structure and ground state.", "The gap of a halide in r²SCAN+rVV10 is typically 25 to 35% too narrow, by our tests."], "caution": "The crystal's structure or ground state is in some doubt; see the notes after the results.", "values": {"mean_charges_e": {"Cs": 0.85, "Li": 0.92, "Cd": 1.07, "Br": -0.65}, "charges_of_unlike_sites_e": {"Br1": -0.71, "Br2": -0.6, "Br3": -0.65}, "mean_basin_volumes_Å3": {"Cs": 37.9, "Li": 4.2, "Cd": 18.9, "Br": 39.6}}, "structure": {"cell": {"a": 15.291, "b": 12.859, "c": 7.353, "beta": 113.58}, "sites": [["Cs", "4e", 0, 0.1884, 0.25], ["Li", "4e", 0, 0.5787, 0.25], ["Cd", "8f", 0.2403, 0.1053, 0.905], ["Br", "8f", 0.1009, 0.4209, 0.1458], ["Br", "8f", 0.1372, 0.0179, 0.0756], ["Br", "8f", 0.1498, 0.2824, 0.7423]], "relaxed_in": "r²SCAN+rVV10", "starting_structure": "a calculated one from the Alexandria database"}, "ground_state": {"method": "r²SCAN+rVV10", "program": "our DFT code", "energy_above_hull_meV_per_atom": 59, "magnetic_order": "none"}, "notes_on_the_results": {"notes": ["The basins leave out 4% of the cell, where the density is under 0.001 electrons per bohr³.", "The remaining notes are on the crystal's structure and ground state.", "The crystal's relaxation moved far from the starting structure."]}, "run_times": {"this_property": ["Our DFT code, r²SCAN+rVV10 single point with Bader charges (20 atoms, 75 k-points): 19 s on 16 vCPUs (Intel Xeon)."]}}